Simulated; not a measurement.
{"formula": "Ni3Al", "space_group": "Pm-3m", "property": "the elastic constants, and the bulk, shear and Young's moduli", "method": {"name": "small strains, starting from the crystal as relaxed in revTPSS", "program": "VASP 6.6.1", "run_in": "revTPSS", "as_run": ["VASP strained the relaxed crystal, in revTPSS."], "in_general": "The cell is strained slightly along each independent direction, its atoms are relaxed, and the elastic constants are read from the stresses, in the ground state's own method and magnetic order. The moduli are Hill's means for a dense polycrystal at 0 K. They say how a perfect crystal gives at first, and nothing of when it yields or breaks. Our DFT code, VASP or ABINIT gives the forces and stresses, and our own scripts fit the constants to them. Outside our DFT code they also relax the atoms, and they correct VASP's stress for its cutoff."}, "notes": ["VASP strained the relaxed crystal, in revTPSS."], "caution": "Some of these results are doubtful; see the notes after them.", "structure": {"cell": {"a": 3.514}, "sites": [["Ni", "3c", 0, 0.5, 0.5], ["Al", "1a", 0, 0, 0]], "relaxed_in": "revTPSS", "starting_structure": "a calculated one from the Materials Project"}, "values": {"bulk_modulus_in_GPa": null, "shear_modulus_in_GPa": null, "Young's_modulus_in_GPa": null}, "notes_on_the_results": {"notes": ["Stiffness: no reliable result. A strained cell lies 3.7 meV per atom lower than it would if its stress were linear in the strain, so the stresses give no reliable elastic constants. That can happen where a strain lets an open shell's orbitals or spins settle into another state, or where the crystal is near an instability.", "A linear fit to the stresses all the same gives, in GPa, C₁₁ = 288, C₁₂ = 173, C₄₄ = 159 (atoms relaxed under strains of about 2%). Hill's mean of those gives a bulk modulus of 211 GPa and a shear modulus of 106 GPa. These numbers may be far off, and don't count as results."]}, "run_times": {"this_calculation": ["The learned potential PET-OMat, finite-difference Hessian to precondition DFT's relaxation, 3 runs (4 atoms): 1 s each on 4 vCPUs (AMD EPYC), summing to 3 s.", "VASP, revTPSS relaxation in a fixed cell for the elastic constants, 2 runs (4 atoms, 21×21×21 k-mesh, spin-polarised, 1 step): 16 to 17 min each on 32 vCPUs (AMD EPYC).", "VASP, revTPSS relaxation in a fixed cell for the elastic constants (4 atoms, 21×21×21 k-mesh, spin-polarised, 1 step): 4.0 min on 16 vCPUs (AMD EPYC).", "Together these used 18 vCPU-hours."]}}